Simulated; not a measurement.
{"property": "core-level binding energies and their shifts (XPS)", "surface": "bare Cu(111)", "species": "What this step leaves on the surface.", "step": "Dissociative adsorption, on bare Cu(111): MoF₆ dissociates at its bond to F", "equation": "MoF₆ → MoF₅* + F*", "notation": "A star marks what is bound to the surface.", "molecules": ["MoF₆, molybdenum hexafluoride"], "structure_from": "r²SCAN+rVV10 in our DFT code relaxed it, after a search with a learned potential. In that functional the step's energy is -0.88 eV, where a negative one is downhill. That doesn't show that the step occurs, and the product may have lower forms.", "series": ["Core levels after a step on several surfaces: MoF₆ dissociates at its bond to F, changing the surface", "Core levels after a step on bare Cu(111): MF₆ dissociates at its bond to F, changing the central atom M", "Core levels after a step on bare Cu(111): MoL₆ dissociates at its bond to L, changing the ligand L"], "slab": "The slab was cut from the bulk crystal, with 4 atomic layers. The lowest 2 are held at the bulk's places. Here its cell has 64 Cu, Mo and 6 F in all, on 0.88 nm², which makes 1.14 of the added species per nm².", "definition": "A binding energy is the energy that takes one electron out of that atom's core shell, with the other electrons relaxed and the nuclei held, as in the main line of an X-ray photoelectron spectrum (XPS). It counts from the Fermi level. For a shift from a gas, the clean face's work function is added. A shift is this line less the other, so that a positive one is a higher binding energy. Its initial-state part is the change in the depth of the shell's Kohn–Sham level without a hole, and its final-state part is the rest, which is negative where the hole is better screened. Satellites, multiplets and vibrations are left out.", "method": "Plane-wave PAW DFT in VASP 6.6.1, in r²SCAN, RPBE and PBEsol, all on that one structure, with a cutoff of 450 eV, real-space projectors, Gaussian smearing of 0.15 eV, a shifted 4×4 mesh, and the Coulomb kernel cut off across the vacuum. The PAW files are Cu, Mo_sv and F. Each energy is the difference of two self-consistent total energies, with and without the hole (ΔSCF). The hole is spherical and has no spin, and the rest of the core is frozen. The runs are spin-polarised, with a free moment. The electron goes to the Fermi level. Our own classical correction, for a charge and its mirror image with the calculated dipole, takes out the repulsion of the hole's periodic images. Where a run lost the species' moment, it was started again with a moment held at first and then freed, and the lower state is used, unless that start failed or strongly magnetised the slab. Charges are Bader's, from critic2, and count the hole's own. They're only a rough guide to a shift, since a hole makes its atom's basin swell, and the border between two atoms of one element moves easily. So a species' gain of Bader electrons overstates what the hole draws from the slab, most of all where its atom is bonded to the surface. A bond here is a distance within about 0.4 Å of the sum of two covalent radii.", "scale": "The calculation gives only differences, so each functional is made to match one measured line of each element, which no shift depends on: Mo 3d5/2 at 227.9 eV from the Fermi level in molybdenum (as given by the X-Ray Data Booklet); F 1s at 694.31 eV in HF gas (as given by Beach, 1985); Cu 2p3/2 at 932.7 eV from the Fermi level in copper (as given by the X-Ray Data Booklet).", "known_errors": "Our lab check was on faces of metals, clean and with atoms or small molecules. r²SCAN missed 19 measured shifts of the substrate's own top atoms by 0.07 eV on average, or 20% of their mean size (RPBE by 0.06 eV and PBEsol by 0.06 eV), and by 0.1 at most, and had the right sign in 15 of the 15 of 0.2 eV or more. It missed 34 binding energies by 0.20 eV on average, or 0.05% (RPBE by 0.26 eV and PBEsol by 0.27 eV), and by 0.7 at most. In a change of those from one species or surface to another it missed by 0.29 eV, or 23% of the changes' mean size. That met our own marks. It had no case like this one, with such a species on this sort of substrate, so these values' errors may be larger. A transition metal's own line in a compound is less sure: r²SCAN missed 6 measured shifts of Ti, Cr, Fe and Co between gases by 0.45 eV on average, or 18% (HSE06 by 0.30 eV). The scale of Mo is set in a metallic crystal, and carries over to other materials less well. On such scales r²SCAN's binding energies of gases were off from measurements by -0.1 to +0.1 eV for Sn, -1.2 to -0.3 eV for Ti, -1.1 to -0.3 eV for Cr, +0.3 to +0.4 eV for Fe and +0.2 to +0.9 eV for Co (at most 0.3%), and no other element was tested. A distance between such a line and another element's has that error too, and shifts between like compounds should be surer. On the molecules by which we chose the PAW files, r²SCAN's shifts differed on average from those of all-electron PySCF, whose whole core relaxes, by 0.17 eV for Mo (3%; 4 molecules; 0.04 eV in the final-state part alone), 0.03 eV for F (3%; 8 molecules; 0.01 eV in the final-state part alone) and 0.09 eV for Cu (16%; 3 molecules; 0.10 eV in the final-state part alone). In tests on Al, Cu or Ru, a line moved by 0.02 eV on average and 0.07 at most with the holes twice as far apart, at the same coverage (6 holes, in PBEsol); by 0.01 eV on average and 0.02 at most with a finer k-mesh (6 holes, in PBEsol); by 0.04 eV on average and 0.14 at most with a cutoff of 600 eV and exact projectors (6 holes, in r²SCAN). At the top of a tall species the holes' distance moved one by 0.11 eV. No thicker slab of a metal was tested. No shift of a surface species from a free molecule was checked against measurements, and such a one also has the error of the face's vacuum level. The lines are for this coverage, and include the field of the species in the other cells. In three PBEsol tests outside metals, a quarter of the coverage moved a line by 0.14 to 0.37 eV, or 14 to 27% of the species' change to the vacuum level. A line also depends on its structure: bonds 0.02 Å shorter moved one molecule's Hf 4f by 0.22 eV.", "substrate": {"about": "Its own lines are of a hole in a supercell of 64 atoms of the bulk crystal, at the slab's calculated lattice. The scales' crystals have lattices of their own, so even a pure metal's line can differ a little from the one that sets its scale.", "binding_energy_eV": {"Cu 2p3/2": {"r²SCAN": 932.8, "RPBE": 932.81, "PBEsol": 932.81}}, "clean_face's_work_function_eV": {"r²SCAN": 4.85, "RPBE": 4.61, "PBEsol": 4.92}, "work_function_with_the_species_in_r²SCAN_eV": 5.97}, "lines": [{"line": "Mo 3d5/2", "atom": "Mo1", "which_is": "Mo in F5Mo, bonded to 5 F, and to Cu of the surface", "atoms_like_it_with_itself": 1, "bond_lengths_ang": {"F": [1.85, 1.94, 1.94, 2.03, 2.04], "surface Cu": [2.55]}, "height_over_the_clean_face's_outermost_heavy_atom_ang": 2.3, "doubt": "The atom has a moment, so its measured line is split by the hole's spin, and this is only about the mean of those parts.", "binding_energy_eV": {"r²SCAN": 229.31, "RPBE": 229.36, "PBEsol": 229.43}, "shifts": [{"from": "free MoF6's Mo bonded to 6 F", "eV": {"r²SCAN": -9.51, "RPBE": -8.95, "PBEsol": -8.56}, "initial-state_part_in_r²SCAN_eV": -5.01, "final-state_part_in_r²SCAN_eV": -4.5}], "in_r²SCAN": {"bader_charge_without_and_with_the_hole_e": [2.24, 1.95], "species'_gain_of_bader_electrons_with_the_hole": 1.12, "moment_without_and_with_the_hole_muB": [1.52, 2.04], "correction_for_the_hole's_images_already_included_eV": 0.0}}, {"line": "F 1s", "atom": "F2", "which_is": "F, bonded to 3 Cu of the surface", "atoms_like_it_with_itself": 1, "bond_lengths_ang": {"surface Cu": [2.04, 2.05, 2.06]}, "height_over_the_clean_face's_outermost_heavy_atom_ang": 1.4, "binding_energy_eV": {"r²SCAN": 682.96, "RPBE": 682.99, "PBEsol": 683.08}, "shifts": [{"from": "free MoF6's F bonded to Mo", "eV": {"r²SCAN": -5.33, "RPBE": -5.28, "PBEsol": -5.09}, "initial-state_part_in_r²SCAN_eV": -2.38, "final-state_part_in_r²SCAN_eV": -2.95}], "in_r²SCAN": {"bader_charge_without_and_with_the_hole_e": [-0.7, -0.06], "species'_gain_of_bader_electrons_with_the_hole": 0.46, "correction_for_the_hole's_images_already_included_eV": -0.01}}, {"line": "F 1s", "atom": "F3", "which_is": "F in F5Mo, bonded to Mo, and to Cu of the surface", "atoms_like_it_with_itself": 2, "bond_lengths_ang": {"Mo": [2.04], "surface Cu": [2.09]}, "height_over_the_clean_face's_outermost_heavy_atom_ang": 2.0, "binding_energy_eV": {"r²SCAN": 683.14, "RPBE": 683.21, "PBEsol": 683.36}, "shifts": [{"from": "free MoF6's F bonded to Mo", "eV": {"r²SCAN": -5.15, "RPBE": -5.06, "PBEsol": -4.81}, "initial-state_part_in_r²SCAN_eV": -2.34, "final-state_part_in_r²SCAN_eV": -2.81}], "in_r²SCAN": {"bader_charge_without_and_with_the_hole_e": [-0.69, -0.04], "species'_gain_of_bader_electrons_with_the_hole": 0.63, "correction_for_the_hole's_images_already_included_eV": -0.01}}, {"line": "F 1s", "atom": "F4", "which_is": "F in F5Mo, bonded to Mo, and to Cu of the surface", "atoms_like_it_with_itself": 2, "bond_lengths_ang": {"Mo": [1.94], "surface Cu": [2.14]}, "height_over_the_clean_face's_outermost_heavy_atom_ang": 2.2, "binding_energy_eV": {"r²SCAN": 683.66, "RPBE": 683.76, "PBEsol": 683.91}, "shifts": [{"from": "free MoF6's F bonded to Mo", "eV": {"r²SCAN": -4.63, "RPBE": -4.51, "PBEsol": -4.26}, "initial-state_part_in_r²SCAN_eV": -1.84, "final-state_part_in_r²SCAN_eV": -2.79}], "in_r²SCAN": {"bader_charge_without_and_with_the_hole_e": [-0.67, -0.03], "species'_gain_of_bader_electrons_with_the_hole": 0.65, "correction_for_the_hole's_images_already_included_eV": -0.01}}, {"line": "F 1s", "atom": "F5", "which_is": "F in F5Mo, bonded to Mo", "atoms_like_it_with_itself": 1, "bond_lengths_ang": {"Mo": [1.85]}, "height_over_the_clean_face's_outermost_heavy_atom_ang": 3.9, "binding_energy_eV": {"r²SCAN": 683.26, "RPBE": 683.49, "PBEsol": 683.63}, "shifts": [{"from": "free MoF6's F bonded to Mo", "eV": {"r²SCAN": -5.03, "RPBE": -4.78, "PBEsol": -4.54}, "initial-state_part_in_r²SCAN_eV": -2.3, "final-state_part_in_r²SCAN_eV": -2.73}], "in_r²SCAN": {"bader_charge_without_and_with_the_hole_e": [-0.56, 0.02], "species'_gain_of_bader_electrons_with_the_hole": 0.87, "correction_for_the_hole's_images_already_included_eV": -0.1}}, {"line": "Cu 2p3/2", "atom": "Cu6", "which_is": "surface Cu bonded to 9 Cu, and to F of the species", "atoms_like_it_with_itself": 7, "bond_lengths_ang": {"Cu": "2.50 to 2.59", "species F": [2.09]}, "height_over_the_clean_face's_outermost_heavy_atom_ang": 0.1, "binding_energy_eV": {"r²SCAN": 932.35, "RPBE": 932.36, "PBEsol": 932.36}, "shifts": [{"from": "the substrate's own line", "eV": {"r²SCAN": -0.45, "RPBE": -0.45, "PBEsol": -0.45}, "initial-state_part_in_r²SCAN_eV": -0.49, "final-state_part_in_r²SCAN_eV": 0.04}], "in_r²SCAN": {"bader_charge_without_and_with_the_hole_e": [0.21, 0.7], "range_of_the_like_atoms'_initial-state_shifts_from_this_one_eV": [-0.12, 0.19], "correction_for_the_hole's_images_already_included_eV": 0.0}}, {"line": "Cu 2p3/2", "atom": "Cu7", "which_is": "surface Cu bonded to 9 Cu, and to Mo of the species", "atoms_like_it_with_itself": 1, "bond_lengths_ang": {"Cu": "2.38 to 2.58", "species Mo": [2.55]}, "height_over_the_clean_face's_outermost_heavy_atom_ang": -0.2, "binding_energy_eV": {"r²SCAN": 932.9, "RPBE": 932.89, "PBEsol": 932.88}, "shifts": [{"from": "the substrate's own line", "eV": {"r²SCAN": 0.1, "RPBE": 0.08, "PBEsol": 0.07}, "initial-state_part_in_r²SCAN_eV": 0.1, "final-state_part_in_r²SCAN_eV": 0.0}], "in_r²SCAN": {"bader_charge_without_and_with_the_hole_e": [-0.11, 0.37], "correction_for_the_hole's_images_already_included_eV": 0.0}}], "agreement_of_the_functionals": {"shifts_whose_sign_they_agree_on": 6, "shifts_whose_sign_they_disagree_on": 0, "other_shifts_within_0.1_eV_of_zero_in_one_or_more": 1, "their_mean_span": "0.35 eV, or 8% of the shifts' mean size"}, "clean_face's_top_atoms'_binding_energies_in_r²SCAN_eV": ["Cu bonded to 9 Cu, 0.0 Å deep: 932.48", "Cu bonded to 12 Cu, 2.0 Å deep: 932.77"], "structure": {"about": "In Å, with z along the outward normal. The atoms with lines are numbered, and the rest of the species and the slab's nearest atoms follow.", "cell_ang": [[10.07, 0.0, 0.0], [-5.035, 8.721, 0.0], [0.0, 0.0, 20.0]], "atoms": ["Mo1 0.00 0.00 0.00", "F2 3.15 -1.82 -0.86", "F3 0.04 -2.01 -0.29", "F4 -1.91 -0.34 -0.10", "F5 0.85 -0.50 1.56", "Cu6 -0.61 -2.58 -2.19", "Cu7 0.62 -0.36 -2.45", "F -0.67 1.82 -0.10", "F 1.76 0.98 -0.28", "Cu 3.19 -0.35 -2.27", "Cu 1.89 -2.60 -2.27", "Cu 4.47 -2.59 -2.24", "Cu 1.92 1.81 -2.19", "Cu -1.90 -0.37 -2.25", "Cu -0.63 1.83 -2.25", "Cu -0.64 0.36 -4.34", "Cu 0.66 -1.86 -4.33", "Cu 1.93 0.35 -4.33", "Cu -1.87 -4.74 -2.29", "Cu -3.13 -2.58 -2.31", "Cu 0.64 -4.76 -2.31", "Cu -0.62 -3.99 -4.30", "Cu -1.85 -1.83 -4.29", "Cu -4.37 -0.37 -2.33", "Cu -1.88 3.96 -2.33", "Cu 1.87 -6.90 -2.32", "Cu 5.70 -4.73 -2.31", "Cu 5.69 -6.21 -4.29", "Cu 3.16 -1.83 -4.31", "Cu -0.60 -6.91 -2.31", "Cu -3.13 4.72 -4.32"]}, "run_times": ["the ground state of a slab in VASP, in PBEsol and then RPBE and then r²SCAN (71 atoms): 6,713 s on 16 vCPUs (AMD EPYC).", "the ground state of a slab in VASP, in r²SCAN and then RPBE and then PBEsol (71 atoms): 5,642 s on 16 vCPUs (Intel Xeon).", "a core hole of a slab in VASP, in PBEsol and then RPBE and then r²SCAN, 7 runs (71 atoms): 3,903 to 6,997 s each on 16 vCPUs (AMD EPYC, Intel Xeon)."]}